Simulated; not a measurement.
{"formula": "CaLaPd5Ga2", "space_group": "P4/mmm", "property": "relaxed structure and formation energy", "method": {"name": "r²SCAN", "program": "dft", "known_error": "On alloys and other crystals with few anions or none in our tests, it missed measured formation enthalpies by 0.05 eV per atom and volumes by 1.5% on average. Its competing phases and elements may have used any of our builds. Put on one zero, their energies agreed within 0.13 meV per atom in nine of ten, but about one magnetic run in fifty ended in another state."}, "notes": ["A learned potential took the relaxation's first steps, and DFT finished it. No distortion of lower symmetry was looked for, except any that an order of spins or orbitals brings, so the crystal may be unstable against one.", "The hull is built from a list of measured and predicted phases of these elements, in the same method. Most of those were relaxed by a learned potential and then loosely by DFT, which in a few left the potential's cell as it was.", "In our tests the cohesive energies of 22 transition metals missed by 0.4 eV per atom on average, and a compound carries its elements' errors in proportion.", "The states at the Fermi level are averaged over about 0.1 eV.", "A label such as Pd1 counts that element's sites, in the structure's order.", "Our list of phases has no other structure of this formula, so none was compared."], "structure": {"cell": {"a": 4.242, "c": 9.35}, "sites": [["Ca", "1a", 0, 0, 0], ["La", "1b", 0, 0, 0.5], ["Pd", "1d", 0.5, 0.5, 0.5], ["Pd", "4i", 0, 0.5, 0.273], ["Ga", "2h", 0.5, 0.5, 0.1364]], "relaxed_in": "r²SCAN", "before_relaxation": {"source": "a calculated one from the Alexandria database", "space_group": "P4/mmm", "cell": {"a": 4.277, "c": 9.399}, "sites": [["Ca", "1a", 0, 0, 0], ["La", "1b", 0, 0, 0.5], ["Pd", "1d", 0.5, 0.5, 0.5], ["Pd", "4i", 0, 0.5, 0.2735], ["Ga", "2h", 0.5, 0.5, 0.1355]]}}, "values": {"formation_energy_eV_per_atom": -0.799, "energy_above_hull_meV_per_atom": 46, "cohesive_energy_eV_per_atom": 4.38, "band_gap_eV": 0.0, "states_at_fermi_level_per_eV_per_atom": 0.31, "unenhanced_sommerfeld_coefficient_mJ_per_K2_per_mol_of_atoms": 0.73, "density_g_per_cm3": 8.39, "volume_Å3_per_atom": 18.69, "magnetic_order": "none", "dimensions_of_bonding": 3, "is_polar": false, "nearest_neighbours_Å": {"Pd–Ga": 2.48, "La–Pd": 3.0, "Ca–Ga": 3.26}, "neighbours": {"Ca": "8 Ga at 3.26 Å and 8 Pd at 3.32 Å", "La": "12 Pd at 3.00 Å [cuboctahedron]", "Pd1": "4 La at 3.00 Å and 8 Pd at 3.00 Å", "Pd2": "2 Ga at 2.48 Å (118° apart), 6 Pd at 3.00 Å, 2 La at 3.00 Å and 2 Ca at 3.32 Å [distorted cuboctahedron]", "Ga": "4 Pd at 2.48 Å, 1 Ga at 2.55 Å and 4 Ca at 3.26 Å"}, "lowest_mixture_of_other_formulas": [{"formula": "CaPd3Ga2", "space_group": "Imma", "share_of_atoms": 0.413, "formation_energy_eV_per_atom": -0.818, "structure_is_from": "our own calculations"}, {"formula": "La4Pd12Ga", "space_group": "Im-3m", "share_of_atoms": 0.27, "formation_energy_eV_per_atom": -0.866, "structure_is_by_analogy": true}, {"formula": "LaPd2Ga", "space_group": "Pnma", "share_of_atoms": 0.191, "formation_energy_eV_per_atom": -0.898, "structure_is_from": "the Materials Project"}, {"formula": "Ca2Pd3Ga", "space_group": "R-3m", "share_of_atoms": 0.127, "formation_energy_eV_per_atom": -0.809, "structure_is_from": "Alexandria"}], "energy_above_that_mixture_meV_per_atom": 46}, "notes_on_the_results": {"notes": ["The formation energy is relative to fcc Ca, double hcp La, fcc Pd (ferromagnetic in r²SCAN, unlike the real metal; the moments lower that metal by about 10 meV per Pd atom) and α-Ga.", "No lower state came from starting with parallel spins."]}, "run_times": {"relaxation_and_ground_state": ["The learned potential PET-MAD, first guess at the structure, which DFT may not use (9 atoms): 15 s on 4 vCPUs (AMD EPYC).", "r²SCAN single point, 5 runs (9 atoms): from 7 s (196 k-points, light settings) to 22 s (576 k-points) on 4 vCPUs (AMD EPYC), summing to 64 s.", "r²SCAN relaxation (9 atoms, 256 k-points, 5 steps): 26 s on 4 vCPUs (AMD EPYC).", "r²SCAN single point with band energies (9 atoms, 294 k-points, bands at 144 k-points): 11 s on 16 vCPUs (AMD EPYC).", "Together these used 9.9 vCPU-minutes."]}}